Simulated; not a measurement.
{"formula": "Mg2RhCu2", "space_group": "R-3m", "property": "orbital make-up of the electronic states", "method": {"name": "r²SCAN, with Löwdin's projections of the states", "program": "our DFT code", "known_error": "In our tests on 61 crystals, our DFT code and VASP agreed within 0.05 eV on a centre and 1 point on a share nine times in ten, but another choice of orbitals often changes a share by 10 to 60% of itself, and typically moves a centre by 0.1 eV, or by 0.3 for an early metal's d and 0.7 for a metal's p."}, "notes": ["Our DFT code projects the states on free atoms' orbitals, made orthogonal by Löwdin's method, and our own script averages over energy, so counts and shares are approximate.", "A shell's centre is the mean energy of the middle 80% of its filled states, over all its element's atoms, and its marks are the means around their 10% and 90% points. Its count includes its share of the bonds, so a formally empty shell has one too.", "Energies are from the Fermi level, and states are counted down to −12 eV. A shell may have gaps between its marks, so its centre is a mean and needn't be a level. Weight in a distant band can pull a mark far out, and the centre too.", "Densities of states are of both spins, and are converged to about 5%, except beside narrow peaks and in dips. Those at the Fermi level are averaged over about 0.1 eV, so beside a steep edge they take in its tail."], "caution": "Some of these results are doubtful; see the notes after them.", "structure": {"cell": {"a": 4.241, "c": 13.734}, "sites": [["Mg", "6c", 0, 0, 0.3969], ["Rh", "3a", 0, 0, 0], ["Cu", "6c", 0, 0, 0.1921]], "relaxed_in": "r²SCAN", "starting_structure": "a calculated one from the Alexandria database"}, "values": {"filled_shells": {"Rh 4d": {"electrons_per_atom": 9.0, "centre_eV": -2.06, "lower_mark_eV": -3.8, "upper_mark_eV": -0.8}, "Cu 3d": {"electrons_per_atom": 9.8, "centre_eV": -2.77, "lower_mark_eV": -3.7, "upper_mark_eV": -1.7}}, "states_at_the_fermi_level_per_eV_per_atom": 0.37, "mean_states_per_eV_per_atom_in_ranges_from_the_fermi_level": {"−1.5 to 0 eV": 0.73, "−0.3 to 0 eV": 0.39, "0 to 0.3 eV": 0.34, "0 to 1.5 eV": 0.27}, "shares_at_the_fermi_level_percent": {"Rh 4d": 24, "Cu 3d": 10, "the rest": 66}, "states_at_the_fermi_level_per_eV_per_atom_of_its_element": {"Rh 4d": 0.44, "Cu 3d": 0.094}}, "ground_state": {"method": "r²SCAN", "program": "our DFT code", "energy_above_hull_meV_per_atom": 98, "magnetic_order": "none"}, "notes_on_the_results": {"notes": ["Within 1.5 eV of the Fermi level the density of states, per eV and atom and averaged over about 0.1 eV, is highest (1.37) at the lower end of that range. Within 1.5 eV of the Fermi level it is lowest (0.20) at +1.05 eV.", "The rest of the states lies in shells that aren't named, such as most elements' outer s, or in no orbital, as between the atoms. At the Fermi level it is so large that the named shells are a poor description. Most metals' empty p shells aren't projected on, so their neighbours' counts and shares take in part of that weight."]}, "run_times": {"this_property": ["Our DFT code, r²SCAN single point with density of states (5 atoms, 10×10×10 k-mesh, 19×19×19 k-mesh for the density of states): 15 s on 16 vCPUs (Intel Xeon)."]}}